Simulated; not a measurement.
{"formula": "AgAuF3", "space_group": "P2_1/c", "property": "orbital make-up of the electronic states", "method": {"name": "r²SCAN, with Löwdin's projections of the states", "program": "our DFT code", "known_error": "In our tests on 61 crystals, our DFT code and VASP agreed within 0.05 eV on a centre and 1 point on a share nine times in ten, but another choice of orbitals often changes a share by 10 to 60% of itself, and typically moves a centre by 0.1 eV, or by 0.3 for an early metal's d and 0.7 for a metal's p."}, "notes": ["Our DFT code projects the states on free atoms' orbitals, made orthogonal by Löwdin's method, and our own script averages over energy, so counts and shares are approximate.", "A shell's centre is the mean energy of the middle 80% of its filled states, over all its element's atoms, and its marks are the means around their 10% and 90% points. Its count includes its share of the bonds, so a formally empty shell has one too.", "What a shell has below the lowest energy that is counted, as in the 2s bands of N, O and F, is left out, so its count can be short.", "Energies are from the valence-band top, and states are counted down to −12 eV. A shell may have gaps between its marks, so its centre is a mean and needn't be a level. Weight in a distant band can pull a mark far out, and the centre too.", "The shares of the highest filled and the lowest empty state are means over any states that are degenerate with them. Those within 0.3 eV can differ, since a flatter band nearby can outweigh that state.", "The rest of the states lies in shells that aren't named, such as most elements' outer s, or in no orbital, as between the atoms. Most metals' empty p shells aren't projected on, so their neighbours' counts and shares take in part of that weight.", "These states are calculated without spin–orbit coupling, which would split Au 5d.", "The remaining notes are on the crystal's structure and ground state.", "r²SCAN puts Cu's and Ag's filled d levels too high, so such a compound's gap is typically 1 to 2 eV too narrow, and can close."], "structure": {"cell": {"a": 6.719, "b": 3.324, "c": 13.888, "beta": 107.95}, "sites": [["Ag", "4e", 0.1261, 0.1409, 0.1464], ["Au", "4e", 0.3853, 0.1817, 0.4218], ["F", "4e", 0.1481, 0.2363, 0.4757], ["F", "4e", 0.1873, 0.0044, 0.7984], ["F", "4e", 0.3944, 0.6389, 0.1427]], "relaxed_in": "r²SCAN", "starting_structure": "a calculated one from the Alexandria database"}, "values": {"filled_shells": {"Ag 4d": {"electrons_per_atom": 9.9, "centre_eV": -0.7, "lower_mark_eV": -2.4, "upper_mark_eV": -0.2}, "Au 5d": {"electrons_per_atom": 9.1, "centre_eV": -3.5, "lower_mark_eV": -6.3, "upper_mark_eV": -1.4}, "F 2p": {"electrons_per_atom": 5.6, "centre_eV": -3.92, "lower_mark_eV": -6.1, "upper_mark_eV": -1.4}}, "shares_within_0.3_eV_of_the_valence_band_top_percent": {"Ag 4d": 75, "F 2p": 20, "Au 5d": 4, "the rest": 1}, "shares_within_0.3_eV_of_the_conduction_band_bottom_percent": {"Au 5d": 53, "F 2p": 36, "Ag 4d": 6, "the rest": 6}, "shares_of_the_highest_filled_state_percent": {"Ag 4d": 69, "F 2p": 23, "Au 5d": 6, "the rest": 2}, "shares_of_the_lowest_empty_state_percent": {"Au 5d": 53, "F 2p": 31, "Ag 4d": 7, "the rest": 9}}, "ground_state": {"method": "r²SCAN", "program": "our DFT code", "energy_above_hull_meV_per_atom": 39, "magnetic_order": "none"}, "run_times": {"this_property": ["Our DFT code, r²SCAN single point with density of states (20 atoms, 96 k-points, 765-point k-mesh for the density of states): 51 s on 16 vCPUs (AMD EPYC)."]}}